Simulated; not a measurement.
{"material": "amorphous Si₈₆La₁₄ oxynitride with 62% N", "family": "silicate glasses and oxynitrides", "design": {"base": "Si", "second": "La", "second_percent": 14, "third": null, "third_percent": 0, "fourth": null, "fourth_percent": 0, "nitrogen": 62}, "nominal_atomic_percent": {"La": 5.66, "N": 36.93, "O": 22.64, "Si": 34.77}, "method": "One cell of this glass, which learned potentials quenched from the melt and DFT then relaxed. One cell's values scatter about the glass's. Springs kept the hot anions from pairing. So fast a quench leaves more disorder than a real glass has, and the composition may really crystallise or unmix. VASP then calculated the cells in r²SCAN+rVV10 at one k-point, without spin. A cell counts as relaxed if no force is over 0.15 eV/Å. A learned potential proposes how the ions follow a strain or a field, and directions in which it slides are pinned. That can leave one cell's modulus a fifth too high. The moduli are Voigt's averages, an upper bound. Neighbours are counted within 1.32 times the cation's usual distance to its three nearest anions, and their means are over the cations. The mean bond length averages each kind of bond's median. The formation energy is from the elements' crystals and molecules, whose runs had their own cutoff and k-meshes, with no correction. The electrons' responses are plain r²SCAN's. The spectrum is of independent electrons on a finer mesh, with the empty bands raised by HSE06's shift. Tauc's line is fitted where α is 30,000 to 200,000 per cm, and no gap is given where it ends well below the cells' lowest transitions. The index is at 633 nm, from ε∞ in a finite field, with that spectrum's dispersion.", "check_against_measurements": {"summary": "Against measurements on dense films and bulk glasses of oxides and oxynitrides, this method's mean error, and its root-mean-square error in a change, were: density 1% low and 5% (45 cases); Young's modulus 18% low and 21% (29 cases); index 1% high and 3% (34 cases); dielectric constant κ 3% low and 37% (76 cases); Tauc gap 13% low and 23% (31 cases, and 1 with no value). Over amorphous materials of all sorts, they were 1% high and 2% for 50 bond lengths, and 1% high and 13% for 53 coordination numbers. No formation energy or thermal conductivity was compared.", "properties": {"density": {"bar": "met", "least_change_taken_as_resolved": "12%"}, "Young's modulus": {"bar": "missed, with an error in a change of 21% (23% among films), against a bar of 11% and 64% for predicting no change", "least_change_taken_as_resolved": "26%"}, "refractive index": {"bar": "missed, with an error in a change of 4.1% among films, against a bar of 3.5% and 19% for predicting no change", "least_change_taken_as_resolved": "7%"}, "dielectric constant κ": {"bar": "missed, with an error in a change of 37% (45% among films), against a bar of 15% and 90% for predicting no change", "least_change_taken_as_resolved": "45%"}, "Tauc gap": {"bar": "missed, with an error in a change of 23%, against a bar of 9% and 39% for predicting no change", "least_change_taken_as_resolved": "26%"}, "mean bond length": {"bar": "missed, with an error in a change of 2.7% among films, against a bar of 2% and 22% for predicting no change", "least_change_taken_as_resolved": "4%"}, "mean coordination number": {"bar": "missed, with an error in a change of 13% (15% among films), against a bar of 10% and 69% for predicting no change", "least_change_taken_as_resolved": "17%"}}}, "atoms_in_the_cell": {"La": 6, "N": 38, "O": 24, "Si": 36}, "density_g_per_cm3": 3.559, "youngs_modulus_gpa": 162.037, "mean_coordination": 4.429, "mean_bond_length_angstrom": 1.92, "formation_energy_ev_per_atom": -1.864, "static_dielectric_constant": 9.817, "refractive_index": 1.931, "tauc_gap_ev": 4.737, "bulk_modulus_gpa": 113.463, "shear_modulus_gpa": 64.2, "electronic_dielectric_constant": 3.638, "hse06_gap_between_levels_at_gamma_ev": 4.116, "failures": [], "structure_from_the_learned_potential": {"cubic_cell_side_angstrom": 10.893, "positions_angstrom": {"La": [[7.793, 9.094, 4.957], [9.029, 4.434, 8.532], [1.872, 2.364, 8.955], [4.532, 0.649, 4.802], [5.857, 2.41, 9.153], [10.741, 7.152, 1.996]], "N": [[9.572, 8.587, 6.801], [5.11, 5.278, 9.462], [0.832, 6.326, 6.977], [8.08, 3.174, 2.113], [6.66, 5.777, 0.901], [3.613, 5.661, 7.065], [2.321, 9.951, 4.131], [1.546, 4.548, 5.424], [2.362, 4.686, 9.539], [5.948, 6.735, 5.409], [5.512, 10.151, 9.005], [6.528, 8.955, 0.86], [6.983, 5.373, 7.522], [5.513, 3.535, 0.79], [2.266, 1.693, 5.12], [5.815, 2.709, 3.462], [9.578, 5.121, 6.306], [7.665, 4.539, 4.593], [7.239, 7.433, 3.07], [10.796, 9.142, 0.074], [3.989, 1.063, 10.478], [8.64, 9.552, 9.428], [3.083, 7.337, 5.336], [1.912, 0.046, 1.327], [8.007, 1.693, 4.883], [5.779, 1.215, 6.879], [10.581, 0.406, 5.247], [4.073, 8.855, 10.61], [9.973, 7.004, 9.194], [1.657, 7.2, 10.828], [1.035, 8.453, 8.379], [3.74, 6.155, 0.782], [2.34, 8.221, 2.309], [6.892, 7.54, 9.546], [7.864, 10.711, 7.066], [9.524, 0.619, 0.526], [9.854, 1.314, 2.827], [10.614, 10.89, 8.571]], "O": [[6.07, 10.329, 3.438], [5.197, 5.459, 3.227], [4.651, 8.099, 3.464], [8.356, 9.982, 2.467], [6.442, 0.892, 1.333], [5.62, 9.583, 6.107], [8.699, 7.432, 0.612], [1.794, 10.434, 6.654], [2.48, 10.618, 8.994], [5.14, 7.53, 7.776], [4.003, 1.539, 2.203], [7.962, 2.526, 7.672], [5.375, 4.138, 5.591], [10.03, 3.243, 4.544], [10.878, 9.623, 2.692], [10.003, 5.759, 3.555], [2.127, 2.614, 0.613], [1.267, 5.02, 1.192], [10.482, 3.172, 0.812], [0.31, 3.606, 7.773], [3.403, 3.77, 3.818], [1.164, 3.119, 3.039], [3.911, 3.176, 8.176], [7.854, 3.611, 10.416]], "Si": [[5.774, 6.917, 3.711], [5.111, 5.258, 0.324], [6.652, 5.173, 5.884], [0.486, 7.999, 9.911], [5.836, 8.841, 10.162], [9.967, 10.39, 10.19], [9.367, 2.154, 1.443], [9.782, 10.706, 2.074], [7.47, 3.006, 3.818], [1.351, 0.264, 5.254], [1.661, 9.867, 2.501], [0.286, 4.73, 6.587], [4.506, 6.979, 6.375], [1.037, 3.435, 1.506], [2.242, 6.012, 6.101], [2.257, 5.61, 10.885], [3.112, 7.805, 0.734], [8.591, 7.895, 9.854], [6.758, 10.27, 1.991], [6.105, 10.474, 7.381], [2.013, 3.208, 4.45], [3.71, 4.778, 8.519], [9.383, 4.778, 4.69], [1.212, 10.078, 8.103], [6.103, 6.398, 8.532], [4.926, 4.082, 4.031], [9.75, 1.615, 4.504], [7.213, 4.11, 0.916], [3.098, 8.349, 3.929], [7.486, 1.469, 6.555], [10.683, 7.539, 7.557], [3.908, 10.417, 9.791], [7.223, 7.379, 1.399], [5.466, 2.156, 1.849], [2.985, 1.2, 0.949], [9.216, 9.938, 7.806]]}}, "structure_relaxed_by_dft": {"cubic_cell_side_angstrom": 10.881, "positions_angstrom": {"La": [[7.745, 9.06, 4.96], [9.002, 4.414, 8.525], [1.876, 2.341, 8.922], [4.52, 0.686, 4.79], [5.862, 2.379, 9.167], [10.756, 7.15, 1.994]], "N": [[9.551, 8.571, 6.796], [5.121, 5.252, 9.445], [0.824, 6.325, 6.949], [8.08, 3.173, 2.117], [6.672, 5.763, 0.897], [3.613, 5.673, 7.066], [2.313, 9.956, 4.128], [1.555, 4.545, 5.42], [2.366, 4.671, 9.533], [5.939, 6.749, 5.403], [5.504, 10.146, 8.997], [6.521, 8.943, 0.865], [6.998, 5.392, 7.504], [5.513, 3.526, 0.787], [2.267, 1.694, 5.146], [5.814, 2.711, 3.449], [9.564, 5.1, 6.298], [7.649, 4.549, 4.581], [7.225, 7.425, 3.071], [10.789, 9.147, 0.063], [3.986, 1.076, 10.456], [8.621, 9.542, 9.41], [3.085, 7.348, 5.334], [1.906, 0.043, 1.303], [7.989, 1.698, 4.883], [5.771, 1.22, 6.878], [10.569, 0.431, 5.276], [4.074, 8.852, 10.608], [9.957, 6.998, 9.179], [1.652, 7.186, 10.82], [1.038, 8.441, 8.365], [3.745, 6.151, 0.771], [2.345, 8.226, 2.305], [6.887, 7.521, 9.552], [7.842, 10.688, 7.045], [9.503, 0.627, 0.514], [9.837, 1.292, 2.826], [10.603, 0.0, 8.55]], "O": [[6.068, 10.34, 3.444], [5.158, 5.465, 3.227], [4.644, 8.102, 3.444], [8.344, 9.955, 2.46], [6.442, 0.889, 1.324], [5.569, 9.569, 6.106], [8.706, 7.433, 0.619], [1.806, 10.409, 6.645], [2.472, 10.602, 8.996], [5.137, 7.528, 7.784], [3.999, 1.524, 2.2], [7.957, 2.496, 7.685], [5.371, 4.142, 5.59], [10.001, 3.249, 4.504], [10.868, 9.603, 2.695], [9.991, 5.778, 3.558], [2.131, 2.619, 0.611], [1.275, 5.016, 1.21], [10.473, 3.17, 0.814], [0.306, 3.597, 7.766], [3.407, 3.733, 3.808], [1.164, 3.09, 3.042], [3.903, 3.161, 8.161], [7.854, 3.559, 10.409]], "Si": [[5.759, 6.912, 3.706], [5.117, 5.246, 0.318], [6.648, 5.186, 5.873], [0.488, 7.991, 9.899], [5.834, 8.831, 10.156], [9.946, 10.386, 10.167], [9.355, 2.147, 1.445], [9.769, 10.68, 2.059], [7.468, 3.01, 3.814], [1.35, 0.267, 5.256], [1.661, 9.864, 2.493], [0.285, 4.727, 6.573], [4.505, 6.995, 6.374], [1.041, 3.431, 1.513], [2.248, 6.017, 6.101], [2.263, 5.599, 10.876], [3.108, 7.797, 0.739], [8.583, 7.885, 9.848], [6.748, 10.254, 1.99], [6.077, 10.467, 7.369], [2.015, 3.198, 4.453], [3.712, 4.77, 8.511], [9.361, 4.782, 4.681], [1.211, 10.064, 8.091], [6.104, 6.387, 8.526], [4.921, 4.076, 4.03], [9.733, 1.615, 4.498], [7.215, 4.096, 0.918], [3.098, 8.36, 3.924], [7.473, 1.462, 6.54], [10.668, 7.525, 7.549], [3.902, 10.405, 9.786], [7.221, 7.368, 1.401], [5.462, 2.149, 1.842], [2.981, 1.201, 0.941], [9.199, 9.93, 7.784]]}}, "run_times": ["melt and quench on the learned potential PET-MAD-S 1.6 (with VASP's single points, to correct its pressure), 6 runs (99 to 104 atoms): 4,531 to 8,458 s each on 4 vCPUs (AMD EPYC, Intel Xeon).", "r²SCAN+rVV10 relaxation in VASP, 6 runs (99 to 104 atoms): 213 to 1,697 s each on 16 vCPUs (AMD EPYC).", "r²SCAN response to a field in VASP, 4 runs (99 to 104 atoms): 827 to 1,804 s each on 16 vCPUs (AMD EPYC).", "r²SCAN+rVV10 force constants in VASP, 4 runs (99 to 104 atoms): 442 to 691 s each on 16 vCPUs (AMD EPYC, Intel Xeon).", "r²SCAN+rVV10 elastic constants in VASP, 6 runs (99 to 104 atoms): 800 to 1,397 s each on 16 vCPUs (AMD EPYC, Intel Xeon).", "HSE06 levels in VASP, 4 runs (99 to 104 atoms): 191 to 208 s each on 16 vCPUs (AMD EPYC, Intel Xeon).", "r²SCAN optical spectrum in VASP, 4 runs (99 to 104 atoms): 741 to 938 s each on 16 vCPUs (AMD EPYC)."]}